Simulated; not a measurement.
{"formula": "Cs3KMo2S8", "space_group": "P-3m1", "property": "orbital make-up of the electronic states", "method": {"name": "r²SCAN+rVV10, with Löwdin's projections of the states", "program": "our DFT code", "known_error": "In our tests on 61 crystals, our DFT code and VASP agreed within 0.05 eV on a centre and 1 point on a share nine times in ten, but another choice of orbitals often changes a share by 10 to 60% of itself, and typically moves a centre by 0.1 eV, or by 0.3 for an early metal's d and 0.7 for a metal's p."}, "notes": ["Our DFT code projects the states on free atoms' orbitals, made orthogonal by Löwdin's method, and our own script averages over energy, so counts and shares are approximate.", "A shell's centre is the mean energy of the middle 80% of its filled states, over all its element's atoms, and its marks are the means around their 10% and 90% points. Its count includes its share of the bonds, so a formally empty shell has one too.", "Energies are from the valence-band top, and states are counted down to −17 eV. A shell may have gaps between its marks, so its centre is a mean and needn't be a level. Weight in a distant band can pull a mark far out, and the centre too.", "The shares of the highest filled and the lowest empty state are means over any states that are degenerate with them. Those within 0.3 eV can differ, since a flatter band nearby can outweigh that state.", "The rest of the states lies in shells that aren't named, such as most elements' outer s, or in no orbital, as between the atoms. Most metals' empty p shells aren't projected on, so their neighbours' counts and shares take in part of that weight.", "The empty d shell of Cs isn't projected on, so the other atoms' shares take in part of that weight.", "These states are calculated without spin–orbit coupling, which would split Cs 5p.", "The remaining notes are on the crystal's structure and ground state.", "The gap in r²SCAN+rVV10 is typically 20 to 30% too narrow, by our tests."], "structure": {"cell": {"a": 7.354, "c": 9.873}, "sites": [["Cs", "1a", 0, 0, 0], ["Cs", "2d", "1/3", "2/3", 0.3591], ["K", "1b", 0, 0, 0.5], ["Mo", "2d", "1/3", "2/3", 0.7877], ["S", "2d", "1/3", "2/3", 1.0061], ["S", "6i", 0.1721, 0.8279, 0.7099]], "relaxed_in": "r²SCAN+rVV10", "starting_structure": "a calculated one from the Alexandria database"}, "values": {"filled_shells": {"Cs 5p": {"electrons_per_atom": 6.0, "centre_eV": -7.29, "lower_mark_eV": -7.5, "upper_mark_eV": -7.0}, "K 3p": {"electrons_per_atom": 6.0, "centre_eV": -12.85, "lower_mark_eV": -12.9, "upper_mark_eV": -12.0}, "Mo 4d": {"electrons_per_atom": 4.9, "centre_eV": null, "lower_mark_eV": null, "upper_mark_eV": -2.5}, "S 3p": {"electrons_per_atom": 4.6, "centre_eV": -1.56, "lower_mark_eV": -2.9, "upper_mark_eV": -0.2}}, "shares_within_0.3_eV_of_the_valence_band_top_percent": {"S 3p": 98, "the rest": 2}, "shares_within_0.3_eV_of_the_conduction_band_bottom_percent": {"Mo 4d": 50, "S 3p": 39, "the rest": 11}, "shares_of_the_highest_filled_state_percent": {"S 3p": 99, "the rest": 1}, "shares_of_the_lowest_empty_state_percent": {"Mo 4d": 51, "S 3p": 33, "the rest": 16}}, "ground_state": {"method": "r²SCAN+rVV10", "program": "our DFT code", "energy_above_hull_meV_per_atom": 45, "magnetic_order": "none"}, "notes_on_the_results": {"notes": ["Part of Mo 4d lies far down, among the s bands, which pull its lower mark down to −7.5 eV, and can pull its centre too, which comes out at −2.85 eV, so neither is given as a value.", "The highest energy at which Cs 5p holds most of the states is −6.98 eV, and the next band begins 3.65 eV above that. The highest energy at which K 3p holds most of the states is −12.83 eV, and the next band begins 0.85 eV above that."]}, "run_times": {"this_property": ["Our DFT code, r²SCAN+rVV10 single point with density of states (14 atoms, 48 k-points, 486-point k-mesh for the density of states): 26 s on 16 vCPUs (Intel Xeon)."]}}